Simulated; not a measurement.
{"formula": "KBi2CuS4", "space_group": "Cmc2_1", "property": "surface energy and band edges", "of": {"face": "(0 0 1)", "terminations": ["K, with S at 0.09 Å beneath it as cut", "S, with Bi at 0.66 Å, S at 1.33 Å and Bi at 2.34 Å beneath it as cut"]}, "method": {"name": "r²SCAN on a slab", "program": "dft"}, "notes": ["The cut breaks 10.8 K–S (3.29 to 3.42 Å), 3.6 Bi–S (2.65 Å) and 3.6 Cu–S (2.64 Å) bonds per nm², for the two new faces together.", "The slab's two sides differ, so its energy and stress are their means, and any pair of numbers is in the order of the terminations.", "The slab is bare and stoichiometric. A learned potential (PET-OMat) chose its cut.", "The values leave out spin–orbit coupling.", "The remaining notes are on the crystal's structure and ground state.", "The ground state's two gaps alone don't show whether spin–orbit coupling has inverted the bands.", "r²SCAN puts Cu's and Ag's filled d levels too high, so such a compound's gap is typically 0.6 to 1.1 eV too narrow, and can close.", "With spin–orbit coupling a gap in r²SCAN is usually too narrow, unless the bands are inverted, so it needn't be nearer the real one than the gap without."], "caution": "Some of these results are doubtful; see the notes after them.", "values": {"mean_surface_energy_J_per_m2": null, "ionisation_energy_eV": null, "electron_affinity_eV": null}, "structure": {"cell": {"a": 4.022, "b": 13.821, "c": 14.33}, "sites": [["K", "4a", 0, 0.1112, 0], ["Bi", "4a", 0, 0.3493, 0.2098], ["Bi", "4a", 0, 0.3817, 0.827], ["Cu", "4a", 0, 0.1486, 0.5262], ["S", "4a", 0, 0.0158, 0.78], ["S", "4a", 0, 0.2546, 0.373], ["S", "4a", 0, 0.2671, 0.6431], ["S", "4a", 0, 0.4289, 0.0065]], "relaxed_in": "r²SCAN", "starting_structure": "a measured one from the Crystallography Open Database", "slab": {"atoms": 32, "thickness_A": 28.7, "surface_cell": {"a": 4.02, "b": 7.2, "gamma": 73.8}}}, "ground_state": {"method": "r²SCAN", "program": "dft", "energy_above_hull_meV_per_atom": 1, "magnetic_order": "none"}, "notes_on_the_results": {"notes": ["As cut, the slab has an electric field inside, from a polar cut or from charge that passes between its sides, and it wasn't relaxed. Another termination of this face needn't have one. Such a field tilts a slab's levels, and makes its energy depend on its thickness. So its figures are unreliable, and none is given as a value."], "on_the_method": {"known_error": "None applies, since it gives no value."}}, "run_times": {"this_property": ["The learned potential PET-OMat, first guess at the structure, which DFT may not use (16 atoms): 11 s on 4 vCPUs (AMD EPYC).", "The learned potential PET-OMat, screening and relaxations of candidate slabs, 4 runs (at most 128 atoms): from 47 s (1 face) to 7.0 min (13 faces) on 16 vCPUs, summing to 10 min.", "r²SCAN relaxation in a fixed cell, 12 runs (cell with vacuum): from 76 s (64 atoms, 6 k-points, 9 steps) to 5.5 min (144 atoms, 4 k-points, 9 steps) on 16 vCPUs, summing to 36 min.", "r²SCAN single point, 6 runs: from 37 s (16 atoms, 96 k-points) to 7.6 min (64 atoms, 8 k-points, cell with vacuum) on 4 vCPUs, summing to 13 min.", "r²SCAN single point, 21 runs: from 24 s (48 atoms, 8 k-points, cell with vacuum) to 3.9 min (144 atoms, 6 k-points, cell with vacuum) on 16 vCPUs, summing to 33 min.", "r²SCAN single point with band energies, 6 runs (cell with vacuum): from 2.6 min (80 atoms, 8 k-points, bands at 14 k-points) to 12 min (144 atoms, 6 k-points, bands at 12 k-points) on 16 vCPUs, summing to 35 min.", "r²SCAN single point with band energies, 2 runs (16 atoms, bands at 1 k-point): 30 s (40 k-points) and 35 s (54 k-points) on 4 vCPUs (Intel Xeon).", "HSE06 single point (16 atoms, 40 k-points): 45 s on 32 vCPUs (Intel Xeon).", "HSE06 single point, 6 runs (cell with vacuum): from 4.1 min (48 atoms, 6 k-points) to 13 min (96 atoms, 4 k-points) on 16 vCPUs, summing to 46 min.", "Together these used 44 vCPU-hours.", "These runs were for 8 cuts of its faces together."]}}